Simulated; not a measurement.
{"material": "CuZn on BP(001)", "family": "metallic compounds on III–V and II–VI semiconductors", "design": {"semiconductor": "BP", "face": "(001)", "contact": "CuZn"}, "name": "CuZn on BP(001)", "semiconductor": "BP", "semiconductor_face": "(001)", "contact": "CuZn", "contact_structure": "relaxed from COD 9008814", "contact_space_group": "Pm-3m", "spin": "none, so any magnetic order is left out", "terminating_element": null, "segregated_element": null, "method": "Periodic cells of alternating semiconductor and contact, each with two interfaces and its own orientation of the contact, which takes the strain. The learned potential PET-MAD chose each cell's endings and arrangement. Our DFT code then relaxed all but the semiconductor's middle in r²SCAN (PAW, 480 eV). A barrier joins r²SCAN's Fermi level to the bulk's HSE06 band edges through the electrostatic potential in that middle, with spin–orbit coupling in the valence edge. It and the interface energy are means of the cell's two interfaces. The interface energy is against the bulk semiconductor and the strained contact, whose strain energy is the learned potential's, at the chemical potentials given, which are in the middle of any range that is left free, and against the pure element for any added atoms. That with no reservoir has each cell at the potentials that favour it least, of those that the two crystals allow. A relaxation has settled once its forces are under 0.12 eV/Å and the next step promises under 0.03 eV, or once they are under 0.35 eV/Å and two steps have gained under 0.03 eV.", "check_against_measurements": {"summary": "This method failed its comparison with measurements on such contacts. Against 47 published barriers of cleanly laid contacts on III–V crystals, nearly all pure metals and two on an antimony-covered face, it was 0.30 eV off (root mean square), and 0.19 eV too low on average. The difference between two contacts on one crystal was 0.22 eV off, which is worse than the 0.17 eV of predicting none, though the difference between two semiconductors under one metal did beat that. These compounds, the ordered alloys and interface energies are unchecked. So these values are this method's, and aren't known to be a real contact's.", "properties": {}}, "notes": ["with one cell, the barrier is that of the arrangement found, and another search could give a different one", "every interface is clean and at 0 K; the search lets the outer 3 to 4 Å of each crystal mix, which for a reactive metal can take up most or all of the contact, as that may be only 11 Å thick", "the search is short and can miss the lowest arrangement, and the barriers have no image lowering or band bending", "the k-mesh is shifted to leave out the zone's centre, so states at a band's very edge aren't sampled; a negative barrier means that the Fermi level lies in the band, and its size is rough", "VASP supplied the band edges' small steps from the k-mesh to the true extrema, and the spin–orbit shift"], "caution": "Some of these results are doubtful; see the notes after them.", "electron_barrier_eV": 1.04, "hole_barrier_eV": 0.91, "hse06_band_gap_eV": 1.95, "interface_energy_J_per_m2": 1.3, "interface_energy_with_no_reservoir_J_per_m2": 1.79, "values_are": "means over the cells", "cells_without_a_result": 0, "barrier_standard_error_eV": 0.14, "barrier_standard_error_is": "from the 0.14 eV by which such a contact's cells usually scatter", "chemical_potentials_against_the_elements_eV": {"B": -0.48, "P": -0.48, "Cu": -0.11, "Zn": -0.11}, "cells": [{"contact_face": "(100)", "contact_strains_percent": [-1.8, -1.8], "area_angstrom2": 41.1, "formula": "B36Cu20P40Zn25", "electron_barrier_eV": 1.04, "hole_barrier_eV": 0.91, "interface_energy_J_per_m2": 1.3, "k_mesh": [4, 4, 1], "largest_force_eV_per_angstrom": 0.051, "relaxation_settled": true, "thickest_mixed_layer_angstrom": 0.0, "contact_atoms": 45, "contact_atoms_over_3.6_angstrom_from_the_semiconductors": 35, "structure_from_the_learned_potential": {"lattice_angstrom": [[6.409, 0.0, 0.0], [0.0, 6.409, 0.0], [-1.601, 1.601, 37.103]], "species": ["Zn", "Zn", "Zn", "Zn", "Zn", "Cu", "Cu", "Cu", "Cu", "Cu", "Zn", "Zn", "Zn", "Zn", "Zn", "P", "P", "P", "P", "B", "B", "B", "B", "P", "P", "P", "P", "B", "B", "B", "B", "P", "P", "P", "P", "B", "B", "B", "B", "P", "P", "P", "P", "B", "B", "B", "B", "P", "P", "P", "P", "B", "B", "B", "B", "P", "P", "P", "P", "B", "B", "B", "B", "P", "P", "P", "P", "B", "B", "B", "B", "P", "P", "P", "P", "B", "B", "B", "B", "P", "P", "P", "P", "B", "B", "B", "B", "P", "P", "P", "P", "Zn", "Zn", "Zn", "Zn", "Zn", "Cu", "Cu", "Cu", "Cu", "Cu", "Zn", "Zn", "Zn", "Zn", "Zn", "Cu", "Cu", "Cu", "Cu", "Cu", "Zn", "Zn", "Zn", "Zn", "Zn", "Cu", "Cu", "Cu", "Cu", "Cu"], "cartesian_positions_angstrom": [[1.334, 2.268, -15.551], [5.081, 0.931, -15.552], [3.92, 3.456, -15.534], [2.496, 6.154, -15.533], [6.412, 4.804, -15.526], [2.076, 4.178, -14.041], [4.342, 5.429, -14.04], [5.843, 2.716, -13.974], [0.572, 0.478, -13.974], [3.21, 1.6, -13.911], [0.004, 4.801, -12.829], [2.38, 6.184, -12.462], [4.04, 3.424, -12.461], [5.026, 0.745, -12.351], [1.395, 2.453, -12.353], [4.763, 3.724, -10.202], [1.653, 5.89, -10.202], [4.827, 6.016, -10.166], [1.587, 3.597, -10.169], [0.026, 6.312, -9.093], [6.39, 3.303, -9.093], [3.218, 6.307, -9.059], [3.195, 3.309, -9.061], [6.41, 1.603, -8.063], [3.206, 1.604, -8.047], [6.411, 4.807, -7.844], [3.207, 4.807, -7.819], [1.6, 1.614, -6.876], [4.811, 1.592, -6.874], [4.814, 4.805, -6.734], [1.6, 4.81, -6.734], [1.598, 0.029, -5.672], [1.604, 3.185, -5.668], [4.807, 0.02, -5.667], [4.813, 3.176, -5.672], [3.209, 3.19, -4.535], [3.202, 0.016, -4.535], [6.412, 3.19, -4.533], [6.409, 0.016, -4.533], [3.205, 4.807, -3.399], [3.205, 1.602, -3.399], [6.409, 4.807, -3.399], [6.409, 1.602, -3.399], [4.807, 1.602, -2.266], [4.807, 4.807, -2.266], [1.602, 1.602, -2.266], [1.602, 4.807, -2.266], [4.807, 3.205, -1.133], [4.807, 0.0, -1.133], [1.602, 3.205, -1.133], [1.602, 0.0, -1.133], [0.0, 0.0, 0.0], [0.0, 3.205, 0.0], [3.205, 0.0, 0.0], [3.205, 3.205, 0.0], [0.0, 1.602, 1.133], [0.0, 4.807, 1.133], [3.205, 1.602, 1.133], [3.205, 4.807, 1.133], [1.602, 4.807, 2.266], [1.602, 1.602, 2.266], [4.807, 4.807, 2.266], [4.807, 1.602, 2.266], [1.602, 0.0, 3.399], [1.602, 3.205, 3.399], [4.807, 0.0, 3.399], [4.807, 3.205, 3.399], [3.19, 3.201, 4.536], [3.189, -0.002, 4.534], [0.015, 3.207, 4.536], [0.016, 0.001, 4.534], [3.183, 4.805, 5.667], [3.174, 1.596, 5.672], [0.028, 4.811, 5.672], [0.02, 1.602, 5.668], [4.808, 4.811, 6.733], [4.803, 1.598, 6.733], [1.611, 4.81, 6.877], [1.591, 1.598, 6.877], [4.804, 3.205, 7.819], [4.804, -0.0, 7.842], [1.599, 3.204, 8.047], [1.599, 6.408, 8.065], [3.305, 3.216, 9.058], [6.303, 3.192, 9.061], [3.3, 0.022, 9.092], [6.306, 6.385, 9.093], [3.595, 4.824, 10.166], [6.013, 1.582, 10.168], [3.72, 1.649, 10.198], [5.886, 4.758, 10.202], [2.459, 5.015, 12.351], [0.744, 1.393, 12.352], [3.416, 2.367, 12.456], [6.193, 4.042, 12.461], [4.806, -0.003, 12.825], [1.604, 3.203, 13.913], [2.724, 0.566, 13.975], [0.485, 5.841, 13.977], [5.43, 2.071, 14.038], [4.182, 4.334, 14.039], [4.808, -0.002, 15.521], [3.46, 2.491, 15.533], [6.156, 3.913, 15.532], [0.934, 1.331, 15.549], [2.273, 5.076, 15.55], [4.194, 4.451, 17.012], [1.605, 3.202, 17.068], [5.425, 1.951, 17.012], [2.867, 0.606, 17.039], [0.344, 5.797, 17.039], [6.099, 3.866, 18.549], [3.521, 2.536, 18.549], [0.942, 1.285, 18.552], [4.81, -0.003, 18.55], [2.269, 5.118, 18.552], [4.202, 4.462, 20.059], [1.606, 3.201, 20.033], [5.421, 1.939, 20.06], [2.856, 0.612, 20.091], [0.356, 5.789, 20.09]]}, "structure_relaxed_in_r2scan": {"lattice_angstrom": [[6.409, 0.0, 0.0], [0.0, 6.409, 0.0], [-1.601, 1.604, 36.894]], "species": ["Zn", "Zn", "Zn", "Zn", "Zn", "Cu", "Cu", "Cu", "Cu", "Cu", "Zn", "Zn", "Zn", "Zn", "Zn", "P", "P", "P", "P", "B", "B", "B", "B", "P", "P", "P", "P", "B", "B", "B", "B", "P", "P", "P", "P", "B", "B", "B", "B", "P", "P", "P", "P", "B", "B", "B", "B", "P", "P", "P", "P", "B", "B", "B", "B", "P", "P", "P", "P", "B", "B", "B", "B", "P", "P", "P", "P", "B", "B", "B", "B", "P", "P", "P", "P", "B", "B", "B", "B", "P", "P", "P", "P", "B", "B", "B", "B", "P", "P", "P", "P", "Zn", "Zn", "Zn", "Zn", "Zn", "Cu", "Cu", "Cu", "Cu", "Cu", "Zn", "Zn", "Zn", "Zn", "Zn", "Cu", "Cu", "Cu", "Cu", "Cu", "Zn", "Zn", "Zn", "Zn", "Zn", "Cu", "Cu", "Cu", "Cu", "Cu"], "cartesian_positions_angstrom": [[1.353, 2.284, -15.484], [5.06, 0.912, -15.484], [3.936, 3.431, -15.473], [2.476, 6.175, -15.474], [6.411, 4.802, -15.482], [2.078, 4.191, -14.05], [4.335, 5.415, -14.05], [5.847, 2.712, -13.973], [0.565, 0.483, -13.974], [3.206, 1.598, -13.918], [0.002, 4.802, -12.853], [2.387, 6.183, -12.499], [4.026, 3.423, -12.498], [5.004, 0.76, -12.393], [1.408, 2.438, -12.393], [4.747, 3.712, -10.22], [1.662, 5.898, -10.218], [4.83, 6.035, -10.189], [1.578, 3.575, -10.19], [0.034, 6.316, -9.112], [6.374, 3.298, -9.113], [3.222, 6.31, -9.068], [3.187, 3.304, -9.07], [6.411, 1.603, -8.063], [3.204, 1.603, -8.044], [6.41, 4.806, -7.865], [3.204, 4.807, -7.835], [1.6, 1.61, -6.879], [4.81, 1.594, -6.882], [4.812, 4.806, -6.747], [1.597, 4.809, -6.746], [1.595, 0.026, -5.676], [1.603, 3.186, -5.673], [4.806, 0.02, -5.674], [4.814, 3.179, -5.679], [3.209, 3.19, -4.538], [3.202, 0.015, -4.538], [6.41, 3.189, -4.536], [6.407, 0.015, -4.535], [3.205, 4.807, -3.399], [3.205, 1.602, -3.399], [6.409, 4.807, -3.399], [6.409, 1.602, -3.399], [4.807, 1.602, -2.266], [4.807, 4.807, -2.266], [1.602, 1.602, -2.266], [1.602, 4.807, -2.266], [4.807, 3.205, -1.133], [4.807, 0.0, -1.133], [1.602, 3.205, -1.133], [1.602, 0.0, -1.133], [0.0, 0.0, 0.0], [0.0, 3.205, 0.0], [3.205, 0.0, 0.0], [3.205, 3.205, 0.0], [0.0, 1.602, 1.133], [0.0, 4.807, 1.133], [3.205, 1.602, 1.133], [3.205, 4.807, 1.133], [1.602, 4.807, 2.266], [1.602, 1.602, 2.266], [4.807, 4.807, 2.266], [4.807, 1.602, 2.266], [1.602, 0.0, 3.399], [1.602, 3.205, 3.399], [4.807, 0.0, 3.399], [4.807, 3.205, 3.399], [3.19, 3.2, 4.54], [3.189, -0.001, 4.538], [0.015, 3.208, 4.54], [0.015, 0.002, 4.537], [3.186, 4.806, 5.677], [3.179, 1.595, 5.682], [0.026, 4.814, 5.682], [0.019, 1.603, 5.677], [4.808, 4.812, 6.752], [4.806, 1.596, 6.753], [1.61, 4.809, 6.886], [1.594, 1.6, 6.887], [4.807, 3.204, 7.843], [4.807, -0.001, 7.874], [1.603, 3.205, 8.053], [1.602, 6.409, 8.071], [3.304, 3.222, 9.08], [6.31, 3.186, 9.079], [3.298, 0.034, 9.123], [6.316, 6.374, 9.123], [3.578, 4.83, 10.203], [6.037, 1.578, 10.202], [3.713, 1.662, 10.232], [5.901, 4.746, 10.233], [2.451, 4.998, 12.42], [0.757, 1.408, 12.419], [3.429, 2.377, 12.523], [6.188, 4.029, 12.523], [4.808, -0.003, 12.891], [1.604, 3.203, 13.95], [2.717, 0.563, 14.008], [0.492, 5.843, 14.008], [5.421, 2.076, 14.085], [4.197, 4.328, 14.085], [4.81, -0.003, 15.529], [3.436, 2.472, 15.521], [6.181, 3.932, 15.52], [0.918, 1.349, 15.531], [2.291, 5.056, 15.53], [4.212, 4.427, 16.95], [1.605, 3.203, 17.009], [5.406, 1.977, 16.95], [2.841, 0.585, 16.979], [0.369, 5.819, 16.979], [6.118, 3.887, 18.478], [3.501, 2.516, 18.478], [0.919, 1.306, 18.48], [4.81, -0.003, 18.48], [2.291, 5.098, 18.48], [4.222, 4.437, 19.977], [1.605, 3.202, 19.948], [5.397, 1.966, 19.977], [2.83, 0.595, 20.006], [0.381, 5.809, 20.006]]}}], "notes_on_the_results": {"notes": ["in cell 1 the two interfaces together are rich in the semiconductor's anions, as the search could choose among a face's endings and add atoms; a real contact with fewer to draw on could have another barrier", "the search could add or remove atoms at the chemical potentials given, as if from a reservoir, and the interface energy includes what that gained; had the two crystals been their only source, with pure elements left over, the same cells would give 1.79 J/m², or less if those elements reacted in turn"]}, "run_times": ["structure search with the learned potential PET-MAD (121 atoms): 670 s on 16 vCPUs (AMD EPYC).", "r²SCAN relaxation in our DFT code (121 atoms): 88 s on 16 vCPUs (Intel Xeon).", "r²SCAN single point in our DFT code (121 atoms): 257 s on 16 vCPUs (AMD EPYC)."]}